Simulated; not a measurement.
{"formula": "Sr2Pt6Ge3", "space_group": "P-62m", "property": "electric field gradients and quadrupole couplings", "method": {"name": "r²SCAN", "program": "dft", "known_error": "These runs use's own PAW data, which differ from the ground state's."}, "notes": ["The gradients are for atoms at rest. Vzz is the tensor's principal value of largest size. A coupling is the size of eQVzz/h, for the isotope's tabulated quadrupole moment Q (Stone, IAEA, INDC(NDS)-0833, 2021). A site's number counts its element's sites in the structure's order.", "Spin–orbit coupling is left out, which can move the gradients at and beside Pt. In our tests it moved some heavy elements' by next to nothing, and Bi's in Bi₂Se₃ by over half."], "caution": "Some of these results are doubtful; see the notes after them.", "structure": {"cell": {"a": 7.548, "c": 4.298}, "sites": [["Sr", "2c", "1/3", "2/3", 0], ["Pt", "3f", 0.2087, 0, 0], ["Pt", "3g", 0.6971, 0, 0.5], ["Ge", "3g", 0.3693, 0, 0.5]], "relaxed_in": "r²SCAN", "starting_structure": "a calculated one from the Alexandria database"}, "values": {"sites": {"Sr": {"Vzz_1e21_V_per_m2": 3.92, "asymmetry": 0.0, "isotope": "87Sr", "quadrupole_coupling_size_MHz": 28.9, "highest_NQR_line_MHz": 4.82}, "Pt1": {"Vzz_1e21_V_per_m2": 7.69, "asymmetry": 0.94, "Vzz_axis": "at right angles to c"}, "Pt2": {"Vzz_1e21_V_per_m2": 4.08, "asymmetry": 0.64, "Vzz_axis": "at right angles to c"}, "Ge": {"Vzz_1e21_V_per_m2": 7.95, "asymmetry": 0.61, "isotope": "73Ge", "quadrupole_coupling_size_MHz": 37.7, "highest_NQR_line_MHz": 6.08}}}, "ground_state": {"method": "r²SCAN", "program": "dft", "energy_above_hull_meV_per_atom": 84, "magnetic_order": "none"}, "notes_on_the_results": {"notes": ["At Pt2, a coarser mesh of k-points changes the gradient by 8%.", "By Löwdin's projections in the DFT code, Pt1's d orbitals hold 9.03 electrons, and dxy + dx²−y² − (dxz + dyz)/2 − dz² is −0.01, with z along the axis of Vzz; Pt2's d orbitals hold 9.05 electrons, and dxy + dx²−y² − (dxz + dyz)/2 − dz² is +0.14, with z along the axis of Vzz. These counts move charge from anions to cations, so they compare only between sites with like neighbours, and to about 0.03 electron. A positive imbalance makes Vzz more positive, but uneven p orbitals, which aren't counted, often outweigh it.", "The gradient at Pt1 and Pt2 is what is left of large parts that cancel.", "At Sr and Ge, a coarser mesh of k-points may change the gradient by up to a quarter, or by 0.04 × 10²¹ V/m² where it is small.", "We haven't compared a gradient at Pt1 and Pt2 with measurement, so the known error doesn't cover it.", "Where the asymmetry is near 1, Vzz's sign and axis say little."]}, "run_times": {"this_property": ["r²SCAN single point with electric field gradients (11 atoms, 1,215 k-points): 1.7 min on 4 vCPUs (Intel Xeon).", "r²SCAN single point with electric field gradients on a coarser k-mesh as a check (11 atoms, 588 k-points): 19 s on 4 vCPUs (AMD EPYC).", "r²SCAN single point (11 atoms, 588 k-points): 64 s on 4 vCPUs (Intel Xeon).", "Together these used 12 vCPU-minutes."]}}